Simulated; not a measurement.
{"formula": "LaYO3", "space_group": "C2", "property": "spontaneous polarisation and its reversal", "method": {"name": "r²SCAN, by the Berry phase along a path from a relaxed non-polar structure, at 0 K", "program": "The DFT code, with our own scripts for that structure, the path, the branch and the barrier", "known_error": "In our tests on 22 ferroelectric phases, the polarisation at 0 K was typically 28% from the one measured at finite temperature and usually too high, by half or more in all five with barriers under 5 meV per atom. At worst it was 6.6 times the measured one in SrBi₂Ta₂O₉ and 3.5 times in Sn₂P₂S₆, or 1.9 and 2.3 times other published values, which we took up only after seeing those misses. No measurement tests the barrier or the field."}, "notes": ["The polarisation by this route is the change from the reference, a non-polar structure halfway to the reversed crystal, on the one branch that the Berry phase follows over 7 points of a path from there to the crystal, which are interpolated and not relaxed. It is the charge that this route carries, and one that moves other atoms, or turns whole molecules, can give another size or the opposite sign.", "The reference was relaxed with its symmetry held, and is given with its own axes, origin and order of sites.", "The ideal field comes from the path's steepest slope of the energy against the polarisation, with the whole crystal turning over at once. Real crystals switch at far lower fields, by moving the walls between domains, if they don't break down first.", "Of six far references that were found, DFT was given only the two that a learned potential, PET-OMat, chose after relaxing each itself. No value here is the potential's.", "Beside a near reference, a far one is taken for the top of the polar well only where a firm path with a low barrier leads to it.", "The remaining notes are on the crystal's structure and ground state.", "The gap in r²SCAN is typically 20 to 30% too narrow, by our tests."], "caution": "Some of these results are doubtful; see the notes after them.", "structure": {"cell": {"a": 15.567, "b": 10.954, "c": 11.018, "beta": 134.92}, "sites": [["La", "2a", 0, 0, 0], ["La", "2a", 0, 0.4953, 0], ["La", "4c", 0.0269, 0.7777, 0.7741], ["La", "4c", 0.0336, 0.278, 0.2872], ["La", "4c", 0.2481, 0.0284, 0.9665], ["Y", "2b", 0, 0.0614, 0.5], ["Y", "2b", 0, 0.559, 0.5], ["Y", "4c", 0.2437, 0.7788, 0.7382], ["Y", "4c", 0.2484, 0.2778, 0.7458], ["Y", "4c", 0.2487, 0.5279, 0.5343], ["O", "4c", 0.1081, 0.9092, 0.6978], ["O", "4c", 0.1137, 0.411, 0.5221], ["O", "4c", 0.1156, 0.6517, 0.0206], ["O", "4c", 0.1182, 0.1801, 0.7449], ["O", "4c", 0.1216, 0.1498, 0.2201], ["O", "4c", 0.122, 0.6713, 0.4853], ["O", "4c", 0.1276, 0.3681, 0.995], ["O", "4c", 0.1301, 0.8788, 0.2712], ["O", "4c", 0.1473, 0.6387, 0.769], ["O", "4c", 0.1534, 0.1329, 0.5233], ["O", "4c", 0.1536, 0.9119, 0.0278], ["O", "4c", 0.1591, 0.4181, 0.2934]], "relaxed_in": "r²SCAN", "starting_structure": "a guess, made by putting other elements into another crystal's structure, and relaxing or resizing it with learned potentials"}, "values": {"spontaneous_polarisation_μC_per_cm2": null, "switching_barrier_upper_bound_meV_per_atom": 151, "polar_well_depth_upper_bound_meV_per_atom": 134, "ideal_switching_field_upper_bound_MV_per_cm": 3078, "polarisation_by_this_route_μC_per_cm2": 1.0, "its_components_along_the_axes_μC_per_cm2": {"b": 1.0}, "quanta_between_branches_μC_per_cm2": {"b": 26.4}, "shifts_along_the_polarisation_Å": {"La1": -0.85, "La2": 0.21, "La3": 0.01, "La4": 0.01, "La5": 0.02, "Y1": 0.98, "Y2": -0.24, "Y3": 0.02, "Y4": 0.01, "Y5": 0.01, "O1": -0.16, "O2": -0.38, "O3": 0.25, "O4": -1.06, "O5": 0.22, "O6": -1.16, "O7": 1.0, "O8": 1.12, "O9": 0.09, "O10": 0.28, "O11": -0.14, "O12": -0.06}, "reference_band_gap_eV": 3.29, "reference_energy_above_the_crystal_meV_per_atom": 134, "reference_structure": {"space_group": "C2/m", "cell": {"a": 16.143, "b": 9.57, "c": 11.669, "beta": 133.45}, "sites": [["La", "4e", 0.25, 0.25, 0], ["La", "4g", 0, 0.1995, 0], ["La", "4i", 0.032, 0, 0.3043], ["La", "4i", 0.4796, 0, 0.2183], ["Y", "4f", 0.25, 0.25, 0.5], ["Y", "4h", 0, 0.3045, 0.5], ["Y", "4i", 0.2546, 0, 0.2588], ["Y", "4i", 0.2556, 0, 0.7582], ["O", "4i", 0.0977, 0, 0.9982], ["O", "4i", 0.1529, 0, 0.8131], ["O", "4i", 0.3308, 0, 0.6545], ["O", "4i", 0.4153, 0, 0.5068], ["O", "8j", 0.1218, 0.169, 0.5117], ["O", "8j", 0.1258, 0.352, 0.0218], ["O", "8j", 0.1345, 0.3533, 0.7564], ["O", "8j", 0.1461, 0.1467, 0.2725]]}}, "ground_state": {"method": "r²SCAN", "program": "dft", "energy_above_hull_meV_per_atom": 29, "magnetic_order": "none"}, "notes_on_the_results": {"notes": ["The polarisation is given as this route's and not as the crystal's, since the route carries so little charge for its barrier that a field is unlikely to drive it.", "The shifts of the crystal's sites run from the reference to the crystal, and are measured from the mean of the O atoms. The largest shift in any direction is 1.32 Å, of O.", "The path has a hump, 61% of the way from the crystal to the reference. It may be far smaller or absent on a better path, and another route could be easier. Without the hump, the barrier would be the reference's own height.", "The path has a gap at every point that was calculated.", "The search went on to far references, which take a large shear, or a shift of over 1.2 Å for some atom or 0.56 Å as a root mean square. Their paths' values are printed only for comparison, since a real crystal may well not switch by so long a route.", "A far one, in space group P-1, lies 1.2 meV per atom below the crystal. Its unrelaxed path's barrier is 378 meV per atom from the crystal's side and 379 from that lower structure's, and it carries 1.0 μC/cm².", "A far one, in space group P-1, lies 1.7 meV per atom below the crystal. Its unrelaxed path's barrier is 403 meV per atom from the crystal's side and 405 from that lower structure's, and it carries 1.0 μC/cm².", "A far reference lies below the crystal, so the crystal is at best metastable.", "The remaining notes are on the crystal's structure and ground state.", "Another structure of this formula, one from the Materials Project in space group Pnma, lies 13 meV per atom below the crystal."]}, "run_times": {"this_property": ["r²SCAN relaxation, 6 runs (40 atoms): from 10 s (16 k-points, 2 steps) to 55 s (3×3×3 k-mesh, 12 steps) on 16 vCPUs (AMD EPYC), summing to 3.4 min.", "r²SCAN single point, 4 runs (40 atoms): from 20 s (60 k-points) to 30 s (4×4×4 k-mesh) on 16 vCPUs (AMD EPYC), summing to 1.7 min.", "r²SCAN single point with band energies, 6 runs (40 atoms): from 26 s (16 k-points, bands at 21 k-points) to 57 s (3×3×3 k-mesh, bands at 80 k-points) on 16 vCPUs (AMD EPYC), summing to 4.0 min.", "r²SCAN single point with Berry-phase polarisation, 27 runs (40 atoms, 3×3×3 k-mesh): 84 s to 4.5 min each on 16 vCPUs (AMD EPYC), summing to 71 min.", "The learned potential PET-OMat, screening of polarisation-switching paths (40 atoms, 6 paths): 42 s on 4 vCPUs (Intel Xeon).", "Together these used 21 vCPU-hours."]}}